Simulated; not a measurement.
{"formula": "MgTe", "space_group": "P6_3mc", "property": "point defect", "of": {"defect": "O on Te's site"}, "method": {"name": "r²SCAN+rVV10 supercell at one k-point, searched from several starting structures in PBEsol, corrected for its size, and set against HSE06's band edges", "program": "VASP 6.6.1, with our DFT code for the band edges and the permittivity, and pydefect 0.10.1 for the correction", "known_error": "This sort of defect wasn't checked systematically, but donors' levels deeper than 0.1 eV were 0.4 eV from measured ones on average, and anion vacancies' 0.6 eV, and localised holes were up to 0.8 eV too deep; formation energies were 0.5 eV off for Schottky and Frenkel pairs, nearly all in halides, and a like calculation of neutral oxygen vacancies was 0.8 eV off."}, "notes": ["Charges from +2 to −2 were calculated, in a supercell of 48 atoms whose images lie 11.8 Å apart. There, at one mean-value k-point, away from Γ, VASP relaxed 14 defect structures with PBEsol, and then, with r²SCAN+rVV10, the best at each charge that the defect held. A relaxation stops, often at its first step in the second functional, once it is predicted to gain under 4 meV more in the first or 8 meV in the second, and that gain is counted. One that runs out of steps may have up to 50 meV left. The size correction (after Kumagai and Oba) uses a static permittivity of 7.1 to 7.5 by axis.", "O₂ is taken as no richer than at 1000 K and 1 bar, and all else is at 0 K.", "An electron that might trap itself beside it wasn't sought. Only the nearest neighbours are listed, so longer bonds may be left out. HSE06 often makes so wide a gap too narrow, by a few tenths of an eV or, in the widest, by over 2 eV, so levels may lie further from one edge or both than is given, and one just inside the true gap may be missed. The edges' error also passes into the formation energies of charged states, and of those with a shallow or localised carrier.", "The remaining notes are on the crystal's structure and ground state.", "The gap in r²SCAN+rVV10 is typically 20 to 30% too narrow, by our tests.", "With spin–orbit coupling a gap in r²SCAN+rVV10 is usually too narrow, so it needn't be nearer the real one than the gap without."], "caution": "Some of these results are doubtful; see the notes after them.", "values": {"host_band_gap_eV": 3.38, "stable_charges": [1, 0, -1], "transition_levels": [{"charges": "+1/0", "above_valence_band_eV": 0.14, "below_conduction_band_eV": 3.24}, {"charges": "0/-1", "above_valence_band_eV": 2.99, "below_conduction_band_eV": 0.38}], "formation_energy_with_fermi_level_at_valence_band_top_eV": {"+1": 1.98, "0": 2.12, "-1": 5.11, "-2": 8.69}, "formation_energy_with_fermi_level_in_mid_gap_eV": 2.12, "growth_for_these_energies": {"favours_the_defect": "most", "chemical_potentials_from_elements_at_0_K_eV": {"O": -4.08, "Te": -0.09}, "in_equilibrium_with": ["solid MgO from the Materials Project"]}, "unpaired_electrons": {"+1": 1, "0": 0, "-1": 1}, "capture_of_a_carrier": {"charge_before": -1, "captures": "hole", "zero_phonon_line_eV": 2.99, "relaxation_energy_eV": 0.2, "mean_phonon_energy_meV": 36, "huang_rhys_factor": 5.5, "classical_barrier_to_nonradiative_capture_eV": 9.91, "emission_peak_if_radiative_eV": 2.79, "emission_width_at_300_K_eV": 0.26}}, "structure": {"cell": {"a": 4.559, "c": 7.426}, "sites": [["Mg", "2b", "1/3", "2/3", 0], ["Te", "2b", "1/3", "2/3", 0.3762]], "relaxed_in": "r²SCAN+rVV10", "starting_structure": "a measured one from the Crystallography Open Database"}, "ground_state": {"method": "r²SCAN+rVV10", "program": "our DFT code", "energy_above_hull_meV_per_atom": 0, "magnetic_order": "none"}, "notes_on_the_results": {"notes": ["Aligned by the mean electrostatic potential, HSE06's valence-band top lies 0.27 eV below r²SCAN+rVV10's, and its conduction-band bottom 0.03 eV below r²SCAN+rVV10's, whose gap is 3.14 eV with the supercell's settings. These values leave out spin–orbit coupling, which narrows the ground state's gap by 0.26 eV. Unless it is said below, a deep level stays put while those edges move, so its depth changes by that edge's shift.", "At the level (+1/0) the hole is localised on a single Te (one with 4 Mg neighbours), though it is at the point of spreading. Its energy is taken from the orbital that it empties, in the distorted cell with that orbital filled, since r²SCAN would spread it out, and moves with the valence-band top from r²SCAN to HSE06.", "At a charge of 0, it has 4 Mg at 2.11 Å, where Te had 4 Mg at 2.79 Å. At a charge of −1, with one unpaired electron and 43% of the atoms' spin on four Mg, it has 4 Mg at 2.07 Å, where Te had 4 Mg at 2.79 Å, and 4 Mg atoms have moved 0.7 Å towards the defect's site. At a charge of +1 the defect has the localised hole. 44% of its orbital is on one Te, with 23% in all on two more Te, up to 4.4 Å away. The first Te's 4 bonds to Mg, of 2.80 to 2.90 Å, lengthen by between 0.07 and 0.25 Å.", "At a charge of −1 the defect can capture a hole from the valence-band top, which frees 2.99 eV. The atoms then move, by 1.7 amu^½ Å in mass-weighted distance, and give 0.20 eV to phonons, so the emission peaks at 2.79 eV. Of that relaxation, 0.09 eV is the correction for the cell's size, mostly for the ions' polarisation beyond it. The motion and its forces are only those within the cell. By the forces that set off that motion, the phonons' mean energy is 36 meV, and so the Huang–Rhys factor is 5.5. That makes the band 0.20 eV wide at half its height in the cold, and 0.26 eV at 300 K. The two states' parabolas cross 9.9 eV up, which is the classical barrier to capture without light. Any error in HSE06's gap passes into these energies. Stiff modes rule the phonons' mean energy, so the Huang–Rhys factor is a lower bound. In our tests in GaN, this method's emission peaks were 0.15 to 0.9 eV too low.", "With the Fermi level at the valence-band top, the formation energy is 3.67 eV at a charge of +2. By these runs that charge is never stable, and in a larger cell the defect may not keep it."]}, "run_times": {"this_property": ["Our DFT code, r²SCAN single point, 2 runs (4 atoms): 2 s (75 k-points) and 3 s (320 k-points) on 4 vCPUs (AMD EPYC).", "Our DFT code, r²SCAN single point with band energies, 3 runs (4 atoms): from 2 s (75 k-points, bands at 3 k-points) to 5 s (75 k-points, bands at 60 k-points) on 4 vCPUs (AMD EPYC), summing to 10 s.", "Our DFT code, HSE06 single point with band energies (4 atoms, 48 k-points, bands at 3 k-points): 14 s on 16 vCPUs (Intel Xeon).", "Our DFT code, r²SCAN DFPT Γ-point phonons, permittivity and Born charges with their ground state (4 atoms, 75 k-points, 600-point k-mesh for the field's response in a reduced basis): 68 s on 4 vCPUs (AMD EPYC).", "pydefect, finite-size charge corrections, 20 runs: 2 to 3 s each on 4 vCPUs, summing to 44 s.", "Its runs, timed or not, include those on the perfect crystal, and any on an element, but not those behind its hull of competing phases."]}}